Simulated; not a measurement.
{"formula": "Fe3AgN", "space_group": "Pm-3m", "property": "Bader charges", "method": {"name": "r²SCAN, with Bader's analysis of the density", "program": "our DFT code", "known_error": "In our tests on over 100 crystals, our DFT code's and VASP's mean charges of an element differed by 0.01 e in the median, and by about 0.3 e at most, in perchlorates, where our DFT code's match a calculation with all the electrons."}, "notes": ["A Bader charge is not an oxidation state: in a salt it's usually smaller, and in an alloy it also counts how the atoms share the space.", "Our own script averages the atoms' charges, and gives any maximum of the density on a bond between two like atoms of a non-metal or metalloid to those atoms.", "Electrons between the atoms, as in an electride, count as an atom's unless the density has a maximum there.", "The remaining notes are on the crystal's structure and ground state.", "r²SCAN can give a metal moments that are too large, or that the real one lacks, and can choose the wrong order."], "values": {"mean_charges_e": {"Fe": 0.69, "Ag": -0.5, "N": -1.58}, "mean_basin_volumes_Å3": {"Fe": 10.7, "Ag": 17.4, "N": 8.9}}, "structure": {"cell": {"a": 3.879}, "sites": [["Fe", "3c", 0, 0.5, 0.5], ["Ag", "1a", 0, 0, 0], ["N", "1b", 0.5, 0.5, 0.5]], "relaxed_in": "r²SCAN", "starting_structure": "a calculated one from the Alexandria database"}, "ground_state": {"method": "r²SCAN", "program": "our DFT code", "energy_above_hull_meV_per_atom": 117, "magnetic_order": "ferromagnetic"}, "run_times": {"this_property": ["Our DFT code, r²SCAN single point with Bader charges (5 atoms, 1,458 k-points, spin-polarised): 29 s on 4 vCPUs (Intel Xeon)."]}}